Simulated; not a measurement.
{"formula": "Ba2B6O9(OH)4", "space_group": "P2_1", "property": "relaxed structure and ground state", "method": {"name": "r²SCAN+D4", "program": "dft", "in_general": "The crystal is relaxed with density functional theory in a plane-wave PAW code, using r²SCAN+D4, with spin. That is r²SCAN, a meta-GGA functional, with the D4 correction for dispersion forces. DFT starts from a learned potential's guess (PET-MAD or PET-OMat) where that lies near the starting structure, and from the starting structure too where the guess goes far. A few collinear magnetic orders are tried wherever a moment survives, and the relaxation keeps the starting symmetry unless such an order lowers it. All this is at 0 K, for perfectly ordered crystals, without zero-point energy, spin–orbit coupling or a Hubbard U. D4 adds an attraction between pairs of atoms, whose strength goes by their elements, their numbers of neighbours and their estimated charges, and a term for triples. For many elements the pairs' strength can change abruptly with the number of neighbours, which put steps of up to 40 meV per atom in the energies of their measured crystals as we scaled the cells. Such steps turned up with Be, Na, Mg, K, Ca, Cr, Mn, Fe, Co, Ni, Rb, Sr, Tc, Ru, Pd, In, Sn, Cs, Ba, Eu, Re, Os, Tl and Pb, though seldom with some of them. Smaller ones, of up to about 7 meV per atom, also turned up with some of the other elements, most often Mo and W."}, "notes": ["The dispersion term of r²SCAN+D4 can change abruptly with an atom's number of neighbours. As we scaled measured crystals' cells, this put steps of up to 10 meV per atom in the energies of some with Ba. We didn't check this crystal or its elements' references for such a step. One could make its cell and energy wrong."], "structure": {"cell": {"a": 6.806, "b": 8.7, "c": 8.432, "beta": 100.61}, "sites": [["Ba", "2a", 0.1948, 0, 0.2824], ["Ba", "2a", 0.2463, 0.1389, 0.7635], ["H", "2a", 0.1862, 0.8006, 0.6054], ["H", "2a", 0.3229, 0.5483, 0.7373], ["H", "2a", 0.3775, 0.8372, 0.0068], ["H", "2a", 0.4431, 0.2685, 0.2084], ["B", "2a", 0.0716, 0.3535, 0.0568], ["B", "2a", 0.0943, 0.363, 0.3668], ["B", "2a", 0.141, 0.6337, 0.0534], ["B", "2a", 0.354, 0.5702, 0.4082], ["B", "2a", 0.368, 0.4622, 0.963], ["B", "2a", 0.4585, 0.2937, 0.4524], ["O", "2a", 0.0082, 0.5152, 0.0338], ["O", "2a", 0.0356, 0.2935, 0.2071], ["O", "2a", 0.0633, 0.774, 0.0809], ["O", "2a", 0.0836, 0.8718, 0.5563], ["O", "2a", 0.1602, 0.5271, 0.3614], ["O", "2a", 0.251, 0.2701, 0.4655], ["O", "2a", 0.2671, 0.4648, 0.7915], ["O", "2a", 0.2809, 0.3359, 0.039], ["O", "2a", 0.3366, 0.6131, 0.0418], ["O", "2a", 0.4075, 0.7239, 0.407], ["O", "2a", 0.4155, 0.9447, 0.018], ["O", "2a", 0.4856, 0.7209, 0.6912], ["O", "2a", 0.4973, 0.9626, 0.5492]], "relaxed_in": "r²SCAN+D4", "starting_structure": "a measured one from the Crystallography Open Database", "before_relaxation": {"space_group": "P2_1", "cell": {"a": 6.828, "b": 8.706, "c": 8.441, "beta": 100.61}, "sites": [["Ba", "2a", 0.1963, 0, 0.2814], ["Ba", "2a", 0.2455, 0.1389, 0.7632], ["H", "2a", 0.159, 0.8218, 0.624], ["H", "2a", 0.297, 0.5288, 0.727], ["H", "2a", 0.3889, 0.854, 0.0228], ["H", "2a", 0.462, 0.2608, 0.221], ["B", "2a", 0.0717, 0.3537, 0.0576], ["B", "2a", 0.0959, 0.362, 0.3684], ["B", "2a", 0.1409, 0.6327, 0.0528], ["B", "2a", 0.3545, 0.5709, 0.4089], ["B", "2a", 0.3665, 0.4606, 0.962], ["B", "2a", 0.4591, 0.2935, 0.4518], ["O", "2a", 0.0081, 0.5165, 0.034], ["O", "2a", 0.0356, 0.294, 0.2084], ["O", "2a", 0.0648, 0.7745, 0.0808], ["O", "2a", 0.0788, 0.8725, 0.5539], ["O", "2a", 0.1614, 0.5272, 0.3617], ["O", "2a", 0.2514, 0.2695, 0.4657], ["O", "2a", 0.2666, 0.463, 0.7915], ["O", "2a", 0.2794, 0.3351, 0.0388], ["O", "2a", 0.3353, 0.6125, 0.0419], ["O", "2a", 0.4078, 0.7248, 0.4072], ["O", "2a", 0.4179, 0.9449, 0.0167], ["O", "2a", 0.4869, 0.7213, 0.6898], ["O", "2a", 0.4963, 0.963, 0.5476]]}}, "values": {"volume_Å3_per_atom": 9.81, "density_g_per_cm3": 3.73, "formation_energy_eV_per_atom": -2.461, "band_gap_eV": 6.13, "least_direct_gap_eV": 6.13, "magnetic_order": "none"}, "measured": ["Measured at an unlisted temperature: a = 6.828 Å, b = 8.706 Å, c = 8.441 Å and β = 100.61° (Wang et al., Inorganic Chemistry, 2012; COD 4328246). The relaxed volume is 0.5% smaller. In the measured cell, the relaxed fractional coordinates put every atom but H within 0.04 Å of its measured place, and every H within 0.33 Å. A measured place of H is often rough, above all where it was found with X-rays, which hardly see H and put it too near the atom that it is bonded to."], "notes_on_the_results": {"notes": ["Relaxed Ba₂B₆O₉(OH)₄: space group P2_1, 50 atoms in the primitive cell, 9.81 Å³ per atom, 3.73 g/cm³", "Neighbours: Ba1 has 10 O at 2.64 to 3.11 Å [1 more O at 3.68 Å]. Ba2 has 11 O at 2.77 to 3.11 Å [1 more O at 3.60 Å]. H1 has 1 O at 0.97 Å, and faces 1 O at 2.15 Å (O–H···O 156°). H2 and H3 have 1 O at 0.97 Å, and face 1 O at 1.95 to 2.00 Å (O–H···O 163 to 165°). H4 has 1 O at 0.99 Å, and faces 1 O at 1.74 Å (O–H···O 170°). B1, B2, B5 and B6 have 4 O at 1.43 to 1.51 Å. B3 and B4 have 3 O at 1.36 to 1.39 Å. O1, O3, O6 and O10 have 2 B at 1.36 to 1.51 Å (119 to 122° apart) and 2 Ba at 2.64 to 3.07 Å. O2, O5, O8 and O9 have 2 B at 1.36 to 1.50 Å (111 to 127° apart) and 1 Ba at 2.80 to 3.01 Å. O4, O7 and O11 have 1 H at 0.97 Å, 1 B at 1.46 to 1.48 Å and 2 Ba at 2.79 to 3.11 Å. O12 has 1 H at 0.99 Å, 1 B at 1.48 Å and 1 Ba at 2.88 Å. O13 has 2 B at 1.38 and 1.50 Å (122° apart) and 2 Ba at 2.77 and 3.11 Å. The shortest Ba–B distance is 3.29 Å.", "DFT ends in this structure both from the starting structure and from a learned potential's guess.", "Formation energy: −2.461 eV per atom, from bcc Ba (space group Im-3m), H₂ molecules, α-rhombohedral B (space group R-3m) and O₂ molecules.", "Magnetism: no moments survive from a start with parallel spins.", "Band gap (r²SCAN+D4): 6.13 eV, direct, at Γ."]}, "run_times": {"this_calculation": ["The learned potential PET-MAD, first guess at the structure, which DFT may not use (50 atoms): 26 s on 4 vCPUs (AMD EPYC).", "r²SCAN+D4 single point, 3 runs (50 atoms): from 22 s (90 k-points) to 48 s (24 k-points, spin-polarised) on 16 vCPUs (AMD EPYC), summing to 1.7 min.", "r²SCAN+D4 relaxation, 2 runs (50 atoms): 21 s (12 k-points, 7 steps) and 58 s (24 k-points, 9 steps) on 16 vCPUs (Intel Xeon).", "r²SCAN+D4 single point with band energies, 2 runs (50 atoms, 24 k-points): 19 s (bands at 5 k-points) and 41 s (bands at 70 k-points) on 16 vCPUs (AMD EPYC).", "Together these used 66 vCPU-minutes."]}}